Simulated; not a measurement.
{"formula": "LiSrInF6", "space_group": "P312", "property": "Bader charges", "method": {"name": "r²SCAN, with Bader's analysis of the density", "program": "our DFT code", "known_error": "In our tests on over 100 crystals, our DFT code's and VASP's mean charges of an element differed by 0.01 e in the median, and by about 0.3 e at most, in perchlorates, where our DFT code's match a calculation with all the electrons."}, "notes": ["A Bader charge is not an oxidation state: in a salt it's usually smaller, and in an alloy it also counts how the atoms share the space.", "Our own script averages the atoms' charges, and gives any maximum of the density on a bond between two like atoms of a non-metal or metalloid to those atoms.", "The remaining notes are on the crystal's structure and ground state.", "The gap of a halide in r²SCAN is typically 25 to 35% too narrow, by our tests."], "values": {"mean_charges_e": {"Li": 0.92, "Sr": 1.75, "In": 2.18, "F": -0.81}, "mean_basin_volumes_Å3": {"Li": 3.0, "Sr": 17.7, "In": 11.1, "F": 16.4}}, "structure": {"cell": {"a": 5.341, "c": 5.288}, "sites": [["Li", "1a", 0, 0, 0], ["Sr", "1d", "1/3", "2/3", 0.5], ["In", "1e", "2/3", "1/3", 0], ["F", "6l", 0.3287, 0.0248, 0.2166]], "relaxed_in": "r²SCAN", "starting_structure": "a calculated one from the Alexandria database"}, "ground_state": {"method": "r²SCAN", "program": "our DFT code", "energy_above_hull_meV_per_atom": 34, "magnetic_order": "none"}, "run_times": {"this_property": ["Our DFT code, r²SCAN single point with Bader charges (9 atoms, 7×7×7 k-mesh): 19 s on 4 vCPUs (Intel Xeon)."]}}